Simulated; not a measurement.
{"formula": "Pt5Cu6Zn", "space_group": "Immm", "property": "orbital make-up of the electronic states", "method": {"name": "r²SCAN, with Löwdin's projections of the states", "program": "our DFT code", "known_error": "In our tests on 61 crystals, our DFT code and VASP agreed within 0.05 eV on a centre and 1 point on a share nine times in ten, but another choice of orbitals often changes a share by 10 to 60% of itself, and typically moves a centre by 0.1 eV, or by 0.3 for an early metal's d and 0.7 for a metal's p."}, "notes": ["Our DFT code projects the states on free atoms' orbitals, made orthogonal by Löwdin's method, and our own script averages over energy, so counts and shares are approximate.", "A shell's centre is the mean energy of the middle 80% of its filled states, over all its element's atoms, and its marks are the means around their 10% and 90% points. Its count includes its share of the bonds, so a formally empty shell has one too.", "In our tests against measurement (in arXiv:1505.05245 and arXiv:2007.11150), r²SCAN put the d states of Zn and Cd 1.6 to 3.2 eV too high.", "Energies are from the Fermi level, and states are counted down to −12 eV, or −17 for Zn 3d. A shell may have gaps between its marks, so its centre is a mean and needn't be a level. Weight in a distant band can pull a mark far out, and the centre too.", "Densities of states are of both spins, and are converged to about 5%, except beside narrow peaks and in dips. Those at the Fermi level are averaged over about 0.1 eV, so beside a steep edge they take in its tail.", "The rest of the states lies in shells that aren't named, such as most elements' outer s, or in no orbital, as between the atoms. Most metals' empty p shells aren't projected on, so their neighbours' counts and shares take in part of that weight.", "These states are calculated without spin–orbit coupling, which would split Pt 5d."], "structure": {"cell": {"a": 3.828, "b": 7.277, "c": 11.475}, "sites": [["Pt", "2a", 0, 0, 0], ["Pt", "4i", 0, 0, 0.3434], ["Pt", "4j", 0.5, 0, 0.1691], ["Cu", "4h", 0, 0.2543, 0.5], ["Cu", "8l", 0, 0.2483, 0.1677], ["Zn", "2d", 0.5, 0, 0.5]], "relaxed_in": "r²SCAN", "starting_structure": "a calculated one from the Alexandria database"}, "values": {"filled_shells": {"Pt 5d": {"electrons_per_atom": 9.2, "centre_eV": -3.11, "lower_mark_eV": -5.5, "upper_mark_eV": -0.7}, "Cu 3d": {"electrons_per_atom": 9.7, "centre_eV": -2.47, "lower_mark_eV": -4.3, "upper_mark_eV": -1.0}, "Zn 3d": {"electrons_per_atom": 10.0, "centre_eV": -7.32, "lower_mark_eV": -7.5, "upper_mark_eV": -6.4}}, "states_at_the_fermi_level_per_eV_per_atom": 0.36, "mean_states_per_eV_per_atom_in_ranges_from_the_fermi_level": {"−1.5 to 0 eV": 1.37, "−0.3 to 0 eV": 0.53, "0 to 0.3 eV": 0.36, "0 to 1.5 eV": 0.27}, "shares_at_the_fermi_level_percent": {"Pt 5d": 43, "Cu 3d": 25, "the rest": 32}, "states_at_the_fermi_level_per_eV_per_atom_of_its_element": {"Pt 5d": 0.37, "Cu 3d": 0.18, "Zn 3d": 0.005}}, "ground_state": {"method": "r²SCAN", "program": "our DFT code", "energy_above_hull_meV_per_atom": 31, "magnetic_order": "none"}, "notes_on_the_results": {"notes": ["Within 1.5 eV of the Fermi level the density of states, per eV and atom and averaged over about 0.1 eV, is highest (2.19) at the lower end of that range. Within 1.5 eV of the Fermi level it is lowest (0.22) at +1.00 eV."]}, "run_times": {"this_property": ["Our DFT code, r²SCAN single point with density of states (12 atoms, 11×11×11 k-mesh, 19×19×19 k-mesh for the density of states): 1.9 min on 16 vCPUs (AMD EPYC)."]}}